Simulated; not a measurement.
{"formula": "Bi2ScO4Cl", "space_group": "P4/mmm", "property": "spin–orbit splittings at the band edges", "method": {"name": "r²SCAN with spin–orbit coupling", "program": "dft", "known_error": "In our tests on 11 semiconductors with no atom heavier than tellurium, r²SCAN's split-off energies were typically 5% under the measured ones (in Carrier and Wei, arXiv:cond-mat/0403409), while its gaps are usually too narrow, and its spin splittings have had only one test against measurement (Sakano et al., arXiv:1205.3005)."}, "notes": ["The bands, and so the gap, were made self-consistent with spin–orbit coupling, with no atom moved.", "The crystal has an inversion, which with time reversal keeps every level twofold, so no band's spins are split.", "The remaining notes are on the crystal's structure and ground state.", "With spin–orbit coupling a gap in r²SCAN is usually too narrow, so it needn't be nearer the real one than the gap without."], "structure": {"cell": {"a": 3.765, "c": 8.899}, "sites": [["Bi", "2g", 0, 0, 0.2722], ["Sc", "1c", 0.5, 0.5, 0], ["O", "4i", 0, 0.5, 0.1434], ["Cl", "1d", 0.5, 0.5, 0.5]], "relaxed_in": "r²SCAN", "starting_structure": "a calculated one, made by putting other elements into a structure from the Materials Project or the Crystallography Open Database and relaxing it with the learned potential PET-OMat"}, "values": {"r²SCAN_gap_without_the_coupling_eV": 2.12, "r²SCAN_gap_with_the_coupling_eV": 1.9, "valence_top_at": "R", "conduction_bottom_at": "Γ", "valence_spin_splitting_meV": 0, "valence_spin_splitting_coefficient_α_eV_Å": 0, "conduction_spin_splitting_meV": 0, "conduction_spin_splitting_coefficient_α_eV_Å": 0}, "ground_state": {"method": "r²SCAN", "program": "dft", "energy_above_hull_meV_per_atom": 19, "magnetic_order": "none"}, "notes_on_the_results": {"notes": ["Without the coupling, neither edge is a threefold level that lies clear of the other bands, so no split-off energy is given.", "The remaining notes are on the crystal's structure and ground state.", "Without spin–orbit coupling, a wide gap in r²SCAN of an oxide of Bi is typically within about 10% of the measured edge of absorption."]}, "run_times": {"this_property": ["r²SCAN+SOC single point with band energies (8 atoms, 72 k-points, with a search for the band edges over many further k-points): 9 s on 16 vCPUs (Intel Xeon)."]}}